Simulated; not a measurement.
{"formula": "BaMn3(BO3)4", "space_group": "R32", "property": "magnetocrystalline anisotropy and orbital moments", "method": {"name": "r²SCAN with spin–orbit coupling, by second variation with a local stand-in for r²SCAN's exchange–correlation kernel in the spins' response", "program": "dft", "known_error": "On 20 ferromagnetic metals in our tests, given their measured structures and orders, it had the measured easy direction for 15 and the anisotropy constant within a factor of two for 10, but another order can reverse its sign."}, "notes": ["The finest k-mesh has 1,408 points, with 120 empty bands and a smearing of 0.1 eV.", "An element's sites are numbered as they come in the structure.", "The remaining notes are on the crystal's structure and ground state.", "r²SCAN+U can choose the wrong magnetic order, or give one to a crystal that really has none."], "caution": "The crystal's structure or ground state is in some doubt; see the notes after the results.", "structure": {"cell": {"a": 9.583, "c": 7.875}, "sites": [["Ba", "3a", 0, 0, 0], ["Mn", "9d", 0.5516, 0, 0], ["B", "3b", 0, 0, 0.5], ["B", "9e", 0.4411, 0, 0.5], ["O", "9e", 0.5884, 0, 0.5], ["O", "9e", 0.8556, 0, 0.5], ["O", "18f", 0.0273, 0.2207, 0.207]], "relaxed_in": "r²SCAN+U (U = 1.7 eV on Mn)", "starting_structure": "a calculated one from the Alexandria database"}, "values": {"anisotropy_constant_MJ_per_m3": null}, "ground_state": {"method": "r²SCAN+U", "program": "dft", "energy_above_hull_meV_per_atom": 94, "magnetic_order": "ferromagnetic"}, "notes_on_the_results": {"notes": ["None of the figures below is given as a value, since it is an oxide or a halide that comes out as a metal, which is often false and then spoils the anisotropy.", "Spin–orbit coupling is added to the collinear state by second variation. In r²SCAN the spin moments within atomic spheres are Mn 3.12, O1 −0.04 μB. This calculation leaves out the U, so its moments and gap differ from the ground state's. The net spin moment gives μ₀M = 0.61 T.", "The easy axis comes out as c. Spins at right angles to it, along a, cost 0.0169 meV per magnetic atom more, so K = 0.0389 MJ/m³, to within about 0.0037 from the k-points and their smearing.", "Orbital moments within atomic spheres, in second variation, with the spins along c and then along a, and positive where parallel to the atom's spin: Mn −0.016 and −0.016 μB.", "The remaining notes are on the crystal's structure and ground state.", "The crystal comes out as a metal with its U, which suits insulators: a U favours moments, and an order of charges or orbitals that would open a gap can be missed."]}, "run_times": {"this_property": ["r²SCAN single point with force-theorem magnetic anisotropy, 2 runs (20 atoms, 176 k-points, spin-polarised): 61 s and 4.3 min (1,408-point k-mesh for the non-self-consistent bands) on 16 vCPUs (Intel Xeon).", "pymatgen, Ewald sums of magnetic dipoles: 1 s on 4 vCPUs (AMD EPYC).", "Together these used 86 vCPU-minutes."]}}